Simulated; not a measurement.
{"material": "P6₃/mmc Ti(0001) on Ibam Ti₆Ge₅(010)", "family": "joints between two conductors", "design": {"substrate": "Ti6Ge5", "film": "Ti", "fit": 1}, "method": "One abrupt interface between two stoichiometric slabs in vacuum, at 0 K, with the film strained to the substrate. Indices are on the axes of each space group's standard setting. Each crystal was relaxed beforehand in r²SCAN+rVV10 in VASP. The learned potential PET-MAD ranked its faces and endings, and with D3 chose the arrangement, and but for magnetic metals and some other magnets set the film's thinning and inner displacements and each slab's far face, which DFT holds as they are. r²SCAN+rVV10 in our DFT code (PAW, 480 eV, dipole correction) relaxed up to 6 Å on each side of the interface, and the same atoms of each slab alone, for up to three pairs of endings. The values are those of the pair with the highest work of separation less the cost of its two cuts, which is the potential's less what the bare slabs gain in DFT.", "check_against_measurements": {"summary": "The works were compared with published values for 30 pairs. The 6 pairs of solid elements, whose values rest on estimated surface energies, were 0.27 J/m² off (root mean square), but the 24 of a metal on a carbide, nitride or boride, mostly measured as liquid drops and then raised by 28% (the median by which the solid metals' calculated surface energies exceed their liquids' measured surface tensions), were 1.3 J/m² too high on average, and their differences hardly beat predicting none (1.15 against 1.26 J/m²). The work functions of 41 faces, nearly all of elements, were 0.31 eV off, and 0.11 eV too low on average. Works between other compounds, and the distance, are unchecked. About a fifth of the library was added after this comparison: most of its magnets, ordered alloys and semimetals, every crystal of over 24 atoms, and those with Pr, Nd or a noble gas.", "properties": {"work of separation": {"bar": "missed, with an error in a change of 1.18 J/m², against a bar of 0.45 and 1.44 for predicting no change", "least_change_taken_as_resolved": "1.45 J/m²"}, "contact potential": {"bar": "missed, with an error in a change of 0.41 eV, against a bar of 0.30 and 0.82 for predicting no change", "least_change_taken_as_resolved": "0.45 eV"}}}, "warnings": ["Nothing tests how far the two crystals would react in time, or whether this interface could be grown. Other faces, endings or oxygen contents can give very different values."], "substrate": {"formula": "Ti6Ge5", "space_group": "Ibam", "lattice_lengths_A": [7.916, 16.842, 5.202], "face": "(010)", "cells_in_the_ending": 1, "outer_planes_before_relaxing": "Ge₂, Ti₂Ge₂ at 1.1 Å, Ti₂ at 2.4 Å", "on_the_relaxed_bare_face": "each element's outermost atom lies at a depth of 0.0 Å for Ge and 0.6 Å for Ti", "bare_work_function_eV": 4.84}, "film": {"formula": "Ti", "space_group": "P6_3/mmc", "lattice_lengths_A": [2.93, 2.93, 4.638], "face": "(0001)", "cells_in_the_ending": 1, "outer_planes_before_relaxing": "Ti, Ti at 2.3 Å", "note": "The lattice lengths are the unstrained crystal's, and the bare levels the strained film's.", "bare_work_function_eV": 4.66}, "fit": "11 cells of Ti(0001) on 2 of Ti₆Ge₅(010), with [5-4-10] along [100], in 82.4 Å² and 143 atoms; the film is strained by +3.6% and −2.8% in the plane and −0.6% along its normal", "values": {"work_of_separation_J_per_m2": 4.16, "shortest_distance_across_A": 2.56, "contact_potential_eV": -0.18}, "standard_errors": {}, "definitions": {"work_of_separation_J_per_m2": "The energy to part the interface into two relaxed slabs, with the film still strained.", "shortest_distance_across_A": "The shortest distance between an atom of the substrate and one of the film.", "contact_potential_eV": "The film's work function less the substrate's, on the bare faces that join."}, "search": ["the learned potential PET-MAD, with D3's dispersion, relaxed 32 placings of 2 pairs of endings, and has a work of separation of 4.62 J/m² for this one", "Ti₆Ge₅ ends, before relaxing and in one cell of its face, in Ge₂, Ti₂Ge₂ at 1.1 Å, Ti₂ at 2.4 Å", "Ti ends, before relaxing and in one cell of its face, in Ti, Ti at 2.3 Å"], "other_endings": ["in the same DFT with Ti₆Ge₅ ending in Ti₂Ge₂, Ti₂ at 1.3 Å, Ti₂ at 2.2 Å, Ge₂ at 2.5 Å, which ranks 0.50 J/m² behind: contact potential +0.68 eV and work of separation 3.68 J/m², with a bare work function of 3.99 eV for Ti₆Ge₅ and Ti–Ge nearest across (its joined cell's furthest atom, of Ti, moved 0.70 Å)"], "bonding": "shortest distance across 2.56 Å (Ti–Ge, the film's atom first); contacts within 1.17 times their covalent radii and 0.7 Å of both atoms' shortest: Ti–Ge 29.1 per nm² at 2.56–3.21 Å, Ti–Ti 12.1 per nm² at 2.72–3.35 Å", "structure": {"cell_A": [[0.0, 7.916, 0.0], [-10.404, 0.0, 0.0], [0.0, 0.0, 40.32]], "symbols": "Ti Ti Ge Ge Ti Ti Ti Ti Ge Ge Ge Ge Ti Ti Ti Ti Ge Ge Ti Ti Ge Ge Ti Ti Ge Ge Ti Ti Ti Ti Ge Ge Ge Ge Ti Ti Ti Ti Ge Ge Ti Ti Ge Ge Ti Ti Ge Ge Ti Ti Ti Ti Ge Ge Ge Ge Ti Ti Ti Ti Ge Ge Ti Ti Ge Ge Ti Ti Ge Ge Ti Ti Ti Ti Ge Ge Ge Ge Ti Ti Ti Ti Ge Ge Ti Ti Ge Ge Ti Ti Ti Ti Ti Ti Ti Ti Ti Ti Ti Ti Ti Ti Ti Ti Ti Ti Ti Ti Ti Ti Ti Ti Ti Ti Ti Ti Ti Ti Ti Ti Ti Ti Ti Ti Ti Ti Ti Ti Ti Ti Ti Ti Ti Ti Ti Ti Ti Ti Ti Ti Ti Ti Ti", "substrate_atoms": 88, "positions_from_the_learned_potential_A": [[-5.2, 5.34, 7.13], [-2.6, 2.58, 7.13], [-10.4, 2.79, 7.01], [-2.6, 5.13, 7.0], [-2.6, 6.95, 8.75], [-5.2, 0.96, 8.76], [-3.9, 3.96, 9.23], [-1.3, 3.96, 9.23], [-2.6, 1.57, 9.5], [-5.2, 6.35, 9.5], [-5.2, 2.42, 10.96], [-2.6, 5.5, 10.96], [-3.9, 0.0, 11.23], [-1.3, 0.0, 11.23], [-0.0, 4.86, 12.07], [-2.6, 3.06, 12.07], [-2.6, 0.77, 13.32], [-5.2, 7.15, 13.32], [-2.6, 6.0, 13.4], [-5.2, 1.92, 13.4], [-1.3, 3.96, 14.46], [-3.9, 3.96, 14.46], [-2.6, 1.92, 15.52], [0.0, 6.0, 15.52], [-2.6, 7.15, 15.6], [-5.2, 0.77, 15.6], [-5.2, 3.06, 16.85], [-2.6, 4.86, 16.85], [-1.3, 0.0, 17.68], [-3.9, 7.92, 17.68], [-5.19, 5.5, 17.97], [-2.6, 2.41, 17.98], [-2.6, 6.29, 19.29], [-5.21, 1.61, 19.32], [-1.31, 3.94, 19.76], [-3.9, 3.95, 19.72], [-2.62, 0.95, 20.25], [-10.36, 6.95, 20.27], [-5.13, 4.79, 21.87], [-2.67, 3.01, 21.91], [-5.22, 2.08, 21.86], [-2.53, 5.69, 21.78], [-3.94, 7.76, 22.33], [-1.27, 0.04, 22.26], [-0.0, 5.34, 7.13], [-7.8, 2.58, 7.13], [-5.2, 2.79, 7.01], [-7.8, 5.13, 7.0], [-7.8, 6.95, 8.75], [-0.0, 0.96, 8.76], [-9.1, 3.96, 9.23], [-6.5, 3.96, 9.23], [-7.8, 1.57, 9.5], [-0.0, 6.35, 9.5], [-10.4, 2.42, 10.96], [-7.8, 5.5, 10.96], [-9.11, 0.0, 11.23], [-6.5, 0.0, 11.23], [-5.2, 4.86, 12.07], [-7.8, 3.06, 12.07], [-7.8, 0.77, 13.32], [0.0, 7.15, 13.32], [-7.8, 6.0, 13.4], [0.0, 1.92, 13.4], [-6.5, 3.96, 14.46], [-9.1, 3.96, 14.46], [-7.8, 1.92, 15.52], [-5.2, 6.0, 15.52], [-7.8, 7.15, 15.6], [0.0, 0.77, 15.6], [-10.4, 3.06, 16.85], [-7.8, 4.86, 16.85], [-6.5, 0.01, 17.68], [-9.1, 0.01, 17.68], [-0.01, 5.5, 17.99], [-7.81, 2.42, 17.99], [-7.8, 6.32, 19.3], [-10.39, 1.62, 19.31], [-6.5, 3.98, 19.71], [-9.1, 3.97, 19.75], [-7.78, 1.0, 20.3], [-5.23, 6.94, 20.22], [-0.01, 4.85, 21.92], [-7.75, 3.21, 21.9], [-10.39, 2.25, 21.82], [-7.91, 5.8, 21.79], [-9.08, 0.11, 22.45], [-6.5, 7.78, 22.45], [-2.47, 0.81, 33.32], [-1.3, 1.99, 31.16], [-2.43, 0.83, 28.81], [-1.32, 2.12, 26.52], [-2.57, 1.23, 24.1], [-4.37, 2.97, 33.32], [-3.19, 4.15, 31.16], [-4.33, 2.99, 28.81], [-3.16, 4.23, 26.51], [-4.21, 3.42, 24.11], [-3.42, 5.84, 33.32], [-2.25, 7.02, 31.16], [-3.38, 5.87, 28.81], [-2.16, 7.23, 26.42], [-3.38, 6.07, 24.33], [-7.2, 2.25, 33.32], [-6.03, 3.43, 31.16], [-7.16, 2.27, 28.81], [-6.04, 3.24, 26.4], [-7.42, 1.88, 24.07], [-6.26, 5.12, 33.32], [-5.08, 6.3, 31.16], [-6.22, 5.15, 28.81], [-5.21, 6.2, 26.42], [-6.43, 4.81, 24.1], [-5.31, 0.09, 33.32], [-4.14, 1.27, 31.16], [-5.27, 0.11, 28.81], [-4.01, 1.38, 26.64], [-5.22, 0.44, 24.59], [-10.04, 1.53, 33.32], [-8.87, 2.71, 31.16], [-10.0, 1.55, 28.81], [-8.84, 2.7, 26.52], [-10.19, 1.37, 24.45], [-9.09, 4.41, 33.32], [-7.92, 5.59, 31.16], [-9.05, 4.43, 28.81], [-7.93, 5.41, 26.58], [-9.09, 4.13, 24.13], [-8.15, 7.28, 33.32], [-6.98, 0.55, 31.16], [-8.11, 7.31, 28.81], [-6.99, 0.58, 26.62], [-7.95, 7.02, 24.53], [-1.53, 3.69, 33.32], [-0.36, 4.87, 31.16], [-1.49, 3.71, 28.81], [-0.34, 4.93, 26.45], [-1.44, 3.87, 24.08], [-0.58, 6.56, 33.32], [-9.81, 7.74, 31.16], [-0.54, 6.59, 28.81], [-9.8, 7.71, 26.58], [-0.34, 6.43, 24.07]], "relaxed_positions_A": [[-5.2, 5.34, 7.13], [-2.6, 2.58, 7.13], [-10.4, 2.79, 7.01], [-2.6, 5.13, 7.0], [-2.6, 6.95, 8.75], [-5.2, 0.96, 8.76], [-3.9, 3.96, 9.23], [-1.3, 3.96, 9.23], [-2.6, 1.57, 9.5], [-5.2, 6.35, 9.5], [-5.2, 2.42, 10.96], [-2.6, 5.5, 10.96], [-3.9, 0.0, 11.23], [-1.3, 0.0, 11.23], [0.0, 4.86, 12.07], [-2.6, 3.06, 12.07], [-2.6, 0.77, 13.32], [-5.2, 7.15, 13.32], [-2.6, 6.0, 13.4], [-5.2, 1.92, 13.4], [-1.3, 3.96, 14.46], [-3.9, 3.96, 14.46], [-2.6, 1.92, 15.52], [0.0, 6.0, 15.52], [-2.6, 7.15, 15.6], [-5.2, 0.77, 15.6], [-5.2, 3.06, 16.85], [-2.6, 4.86, 16.85], [-1.3, -0.0, 17.69], [-3.91, 7.92, 17.69], [-5.2, 5.49, 17.98], [-2.59, 2.42, 17.99], [-2.59, 6.29, 19.3], [-5.22, 1.6, 19.34], [-1.31, 3.94, 19.81], [-3.91, 3.94, 19.75], [-2.63, 0.97, 20.25], [-10.38, 6.92, 20.28], [-5.13, 4.79, 21.91], [-2.69, 2.98, 21.97], [-5.22, 2.08, 21.88], [-2.54, 5.67, 21.79], [-3.92, 7.77, 22.37], [-1.3, 0.02, 22.29], [-0.0, 5.34, 7.13], [-7.8, 2.58, 7.13], [-5.2, 2.79, 7.01], [-7.8, 5.13, 7.0], [-7.8, 6.95, 8.75], [-0.0, 0.96, 8.76], [-9.1, 3.96, 9.23], [-6.5, 3.96, 9.23], [-7.8, 1.57, 9.5], [-0.0, 6.35, 9.5], [-10.4, 2.42, 10.96], [-7.8, 5.5, 10.96], [-9.11, 0.0, 11.23], [-6.5, 0.0, 11.23], [-5.2, 4.86, 12.07], [-7.8, 3.06, 12.07], [-7.8, 0.77, 13.32], [0.0, 7.15, 13.32], [-7.8, 6.0, 13.4], [0.0, 1.92, 13.4], [-6.5, 3.96, 14.46], [-9.1, 3.96, 14.46], [-7.8, 1.92, 15.52], [-5.2, 6.0, 15.52], [-7.8, 7.15, 15.6], [0.0, 0.77, 15.6], [-10.4, 3.06, 16.85], [-7.8, 4.86, 16.85], [-6.51, 0.0, 17.69], [-9.11, 0.0, 17.69], [-0.01, 5.49, 18.0], [-7.82, 2.42, 18.0], [-7.81, 6.31, 19.32], [-10.41, 1.61, 19.32], [-6.51, 3.97, 19.73], [-9.11, 3.96, 19.79], [-7.78, 1.0, 20.31], [-5.22, 6.92, 20.25], [-0.0, 4.86, 21.98], [-7.76, 3.17, 21.96], [-10.43, 2.23, 21.84], [-7.92, 5.81, 21.83], [-9.11, 0.11, 22.46], [-6.52, 7.82, 22.51], [-2.44, 0.82, 33.39], [-1.27, 2.0, 31.23], [-2.4, 0.85, 28.89], [-1.31, 2.14, 26.58], [-2.55, 1.22, 24.21], [-4.33, 2.98, 33.39], [-3.16, 4.16, 31.23], [-4.29, 3.01, 28.89], [-3.12, 4.25, 26.57], [-4.21, 3.42, 24.17], [-3.39, 5.86, 33.39], [-2.22, 7.04, 31.23], [-3.35, 5.88, 28.89], [-2.2, 7.23, 26.48], [-3.35, 6.04, 24.36], [-7.17, 2.26, 33.39], [-6.0, 3.44, 31.23], [-7.13, 2.29, 28.89], [-6.04, 3.36, 26.52], [-7.25, 2.02, 24.26], [-6.23, 5.14, 33.39], [-5.05, 6.32, 31.23], [-6.19, 5.17, 28.89], [-5.18, 6.21, 26.52], [-6.38, 4.94, 24.17], [-5.28, 0.1, 33.39], [-4.11, 1.28, 31.23], [-5.24, 0.13, 28.89], [-4.02, 1.42, 26.68], [-5.19, 0.32, 24.66], [-10.01, 1.54, 33.39], [-8.84, 2.72, 31.23], [-9.97, 1.57, 28.89], [-8.83, 2.73, 26.6], [-10.13, 1.45, 24.48], [-9.06, 4.42, 33.39], [-7.89, 5.6, 31.23], [-9.02, 4.45, 28.89], [-7.93, 5.45, 26.61], [-9.06, 4.16, 24.21], [-8.12, 7.3, 33.39], [-6.95, 0.56, 31.23], [-8.08, 7.32, 28.89], [-6.96, 0.64, 26.72], [-7.98, 7.15, 24.63], [-1.5, 3.7, 33.39], [-0.32, 4.88, 31.23], [-1.46, 3.73, 28.89], [-0.32, 4.94, 26.52], [-1.43, 3.87, 24.17], [-0.55, 6.58, 33.39], [-9.78, 7.76, 31.23], [-0.51, 6.6, 28.89], [-9.82, 7.75, 26.66], [-0.31, 6.47, 24.17]], "largest_force_eV_per_A": 0.07}, "run_times": ["structure search with the learned potential PET-MAD and D3 (143 atoms): 297 s on 16 vCPUs (AMD EPYC).", "r²SCAN+rVV10 relaxation of a slab in our DFT code, 5 runs (55 to 143 atoms): 61 to 483 s each on 16 vCPUs (AMD EPYC).", "r²SCAN+rVV10 single point of a slab in our DFT code, 2 runs (143 atoms): 184 to 222 s each on 60 vCPUs (AMD EPYC, Intel Xeon).", "r²SCAN+rVV10 single point of a slab in our DFT code, 3 runs (55 to 88 atoms): 81 to 187 s each on 16 vCPUs (AMD EPYC)."]}